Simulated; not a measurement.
{"formula": "SrThP2", "space_group": "R-3m", "property": "effective masses", "method": {"name": "r²SCAN+rVV10 without spin–orbit coupling or phonons, as the bare bands' conductivity masses, averaged over each edge's carriers at 300 K", "program": "The DFT code and BoltzTraP2 26.3.1", "known_error": "We have no test on the bands of thorium, whose masses depend strongly on the functional."}, "notes": ["A carrier's mass is the harmonic mean over directions.", "The distance to the next band is the least at one k-point, among the states within 0.1 eV of the edge.", "Spin–orbit coupling splits a degenerate valence top, and can make the holes' density-of-states mass lighter.", "In reality an actinide's 5f bands are much changed by spin–orbit coupling and by correlation, which are left out, so the figures for any edge that is made of them are only a rough guide.", "Coordinates of k are in the reciprocal axes of the conventional cell."], "caution": "The crystal's structure or ground state is in some doubt; see the notes after the results.", "values": {"electron_mass_mₑ": 0.3, "electron_density_of_states_mass_mₑ": 0.85, "effective_density_of_conduction_states_at_300_K_per_cm3": 1.9e+19, "conduction_bottom_at": "zone-boundary point k = (0, 0.5, 1)", "distance_to_the_next_conduction_band_eV": 1.93, "hole_mass_mₑ": 0.61, "hole_masses_by_direction_mₑ": {"in the ab plane": 0.53, "along c": 0.89}, "hole_density_of_states_mass_mₑ": 1.0, "effective_density_of_valence_states_at_300_K_per_cm3": 2.6e+19, "valence_top_at": "Γ", "distance_to_the_next_valence_band_eV": 0.0}, "structure": {"cell": {"a": 4.255, "c": 21.02}, "sites": [["Sr", "3a", 0, 0, 0], ["Th", "3b", 0, 0, 0.5], ["P", "6c", 0, 0, 0.2418]], "relaxed_in": "r²SCAN+rVV10", "starting_structure": "a calculated one from the Alexandria database"}, "ground_state": {"method": "r²SCAN+rVV10", "program": "dft", "energy_above_hull_meV_per_atom": 0, "magnetic_order": "none"}, "notes_on_the_results": {"notes": ["Two bands meet at the valence top, to within 5 meV.", "The remaining notes are on the crystal's structure and ground state.", "At its size, the gap in r²SCAN+rVV10 is typically 20 to 40% too narrow, by our tests, and can be under half the real one."]}, "run_times": {"this_property": ["r²SCAN+rVV10 single point with band energies, 6 runs (4 atoms, 242 k-points): from 7 s (bands at 58 k-points) to 14 s (bands at 320 k-points) on 4 vCPUs (AMD EPYC), summing to 58 s.", "BoltzTraP2, band interpolation and Boltzmann transport (4 atoms, 4 bands, 808 irreducible k-points): 40 s on 4 vCPUs (Intel Xeon).", "Together these used 6.5 vCPU-minutes."]}}